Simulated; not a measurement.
{"material": "amorphous Ge₂₆As₁₇Ga₅Se₅₂", "family": "infrared chalcogenide glasses", "design": {"base": "Se", "second": "As", "second_percent": 17, "third": "Ga", "third_percent": 5, "fourth": "Ge", "fourth_percent": 26}, "nominal_atomic_percent": {"As": 17.0, "Ga": 5.0, "Ge": 26.0, "Se": 52.0}, "method": "One cell of this glass, which learned potentials quenched from the melt and DFT then relaxed. One cell's values scatter about the glass's. The melts were cooled under a load, which was chosen to bring six trial glasses near their measured densities. So fast a quench leaves more disorder than a real glass has, and the composition may really crystallise or unmix. VASP then calculated the cells in r²SCAN+rVV10 at one k-point, without spin. A cell counts as relaxed if no force is over 0.15 eV/Å. A learned potential proposes how the ions follow a strain or a field, and directions in which it slides are pinned. That can leave one cell's modulus a fifth too high. The moduli are Voigt's averages, an upper bound. Neighbours are counted within 0.4 Å of the sum of their covalent radii but not across four-membered rings, and their means are over the atoms. The mean bond length averages each kind of bond's median. The formation energy is from the elements' crystals and molecules, whose runs had their own cutoff and k-meshes, with no correction. The electrons' responses are plain r²SCAN's. The spectrum is of independent electrons on a finer mesh, with the empty bands raised by HSE06's shift. Tauc's line is fitted where α is 100,000 to 400,000 per cm. The index is at 1550 nm, from that spectrum alone. The index leaves out the defects' absorption, below the Tauc gap or under 0.25 eV in r²SCAN. A nearly gapless cell's index can be a fifth from the others'.", "check_against_measurements": {"summary": "Against measurements on chalcogenide films and glasses, this method's mean error, and its root-mean-square error in a change, were: density 3% low and 4% (32 cases, and 1 with no value); Young's modulus 14% low and 20% (32 cases); index 7% high and 11% (18 cases); dielectric constant κ 4% high and 24% (8 cases, and 2 with no value); Tauc gap 22% low and 29% (27 cases). Over amorphous materials of all sorts, they were 1% high and 2% for 50 bond lengths, and 1% high and 13% for 53 coordination numbers. Between like materials the Tauc gap did no better than predicting no change. There were too few cases to judge dielectric constant κ. No formation energy or thermal conductivity was compared.", "properties": {"density": {"bar": "met", "least_change_taken_as_resolved": "10%"}, "Young's modulus": {"bar": "missed, with an error in a change of 20%, against a bar of 13% and 44% for predicting no change", "least_change_taken_as_resolved": "22%"}, "refractive index": {"bar": "missed, with an error in a change of 11%, against a bar of 3.5% and 22% for predicting no change", "least_change_taken_as_resolved": "13%"}, "mean bond length": {"bar": "missed, with an error in a change of 2.7% among films, against a bar of 2% and 22% for predicting no change", "least_change_taken_as_resolved": "4%"}, "mean coordination number": {"bar": "missed, with an error in a change of 13% (15% among films), against a bar of 10% and 69% for predicting no change", "least_change_taken_as_resolved": "17%"}}, "failed": {"Tauc gap, between like materials": "an error in a change of 29%, against a bar of 9% and 24% for predicting no change"}}, "atoms_in_the_cell": {"As": 17, "Ga": 5, "Ge": 26, "Se": 52}, "density_g_per_cm3": 4.574, "youngs_modulus_gpa": 23.945, "mean_coordination": 2.84, "mean_bond_length_angstrom": 2.426, "formation_energy_ev_per_atom": -0.177, "refractive_index": 2.973, "tauc_gap_ev": 1.328, "bulk_modulus_gpa": 19.351, "shear_modulus_gpa": 9.254, "hse06_gap_between_levels_at_gamma_ev": 1.133, "failures": ["It gave no response to a field. Its ε∞ was very uneven or far too large, as a level in the gap can make it, and is left out."], "structure_from_the_learned_potential": {"cubic_cell_side_angstrom": 13.95, "positions_angstrom": {"As": [[10.354, 10.221, 5.175], [13.656, 2.759, 1.427], [8.445, 9.229, 6.428], [7.519, 0.568, 0.553], [1.598, 8.137, 13.631], [12.53, 5.945, 13.071], [0.834, 13.569, 8.956], [12.155, 2.726, 12.226], [0.502, 2.474, 13.082], [11.949, 8.267, 4.615], [0.275, 9.183, 7.491], [12.008, 1.06, 10.418], [12.694, 13.047, 7.632], [4.616, 1.81, 3.785], [1.836, 2.386, 2.817], [12.927, 2.472, 4.471], [9.95, 11.287, 13.22]], "Ga": [[7.215, 12.499, 7.742], [6.221, 12.456, 0.301], [6.513, 6.591, 10.021], [9.932, 11.969, 9.273], [4.625, 0.877, 8.272]], "Ge": [[12.29, 7.634, 6.95], [10.208, 6.609, 4.165], [10.547, 5.675, 10.437], [4.8, 1.078, 12.404], [0.473, 5.587, 9.454], [6.636, 8.686, 0.158], [0.368, 8.396, 1.878], [12.239, 8.463, 13.243], [4.038, 4.128, 10.121], [0.991, 13.907, 13.068], [3.429, 11.997, 7.559], [12.077, 3.542, 7.958], [4.647, 8.976, 1.852], [9.279, 13.394, 5.389], [12.102, 0.77, 1.2], [2.928, 12.005, 0.724], [9.785, 7.419, 7.407], [3.455, 6.676, 7.601], [12.601, 5.142, 1.52], [8.446, 7.896, 3.036], [6.464, 1.113, 5.297], [5.888, 2.073, 1.652], [1.904, 9.034, 5.538], [5.089, 5.305, 13.122], [5.598, 5.41, 2.756], [13.402, 0.069, 4.224]], "Se": [[0.332, 6.19, 2.86], [13.554, 13.226, 11.014], [11.956, 10.972, 8.578], [3.943, 10.297, 6.026], [8.101, 10.38, 8.583], [7.13, 1.429, 12.297], [0.203, 9.488, 12.265], [6.367, 2.191, 7.415], [12.121, 9.266, 1.518], [2.927, 5.383, 11.696], [5.272, 12.588, 9.122], [4.761, 4.067, 4.558], [9.699, 12.906, 11.481], [9.287, 5.512, 6.083], [8.934, 10.228, 3.219], [1.884, 11.421, 9.246], [6.32, 7.346, 3.985], [1.711, 7.845, 8.936], [13.014, 12.841, 0.186], [6.39, 4.22, 10.173], [11.296, 13.608, 3.142], [8.895, 7.286, 9.709], [5.668, 7.655, 12.075], [4.405, 12.673, 12.573], [10.607, 4.728, 2.743], [12.439, 7.046, 10.143], [10.532, 1.966, 13.859], [8.547, 1.568, 4.349], [7.462, 10.74, 13.007], [7.191, 4.084, 1.609], [3.038, 0.18, 6.616], [3.912, 2.362, 0.208], [11.317, 2.172, 6.237], [9.086, 0.0, 8.094], [1.455, 9.947, 3.349], [3.513, 1.727, 10.377], [13.361, 5.407, 7.015], [2.818, 6.837, 5.322], [10.198, 5.473, 12.75], [10.06, 3.712, 9.21], [5.53, 7.656, 8.11], [10.518, 9.406, 11.888], [5.009, 11.713, 2.199], [13.818, 12.188, 5.69], [3.412, 9.709, 13.623], [3.92, 6.188, 1.262], [13.714, 2.54, 9.369], [1.217, 3.173, 5.007], [6.709, 12.596, 5.41], [8.54, 7.406, 0.744], [3.096, 4.343, 7.947], [1.444, 0.022, 2.893]]}}, "structure_relaxed_by_dft": {"cubic_cell_side_angstrom": 14.037, "positions_angstrom": {"As": [[10.301, 10.171, 5.404], [14.0, 2.323, 1.42], [8.835, 8.884, 6.954], [7.651, 0.559, 0.362], [1.632, 8.416, 13.689], [12.7, 6.204, 12.905], [0.619, 13.753, 8.905], [12.421, 2.892, 12.649], [0.67, 2.038, 13.142], [11.964, 8.517, 4.455], [0.442, 9.34, 7.336], [11.728, 1.838, 10.537], [12.6, 12.879, 7.647], [4.966, 1.64, 3.763], [2.009, 1.844, 2.77], [13.009, 2.103, 4.369], [9.795, 11.23, 13.299]], "Ga": [[7.459, 12.635, 7.608], [6.301, 12.55, 0.072], [6.229, 6.646, 10.295], [9.989, 12.0, 9.483], [4.685, 0.957, 8.226]], "Ge": [[12.769, 7.705, 6.622], [10.376, 6.671, 4.133], [10.0, 5.503, 10.86], [4.941, 1.226, 12.303], [0.247, 5.542, 9.397], [6.422, 8.848, 0.141], [0.316, 8.535, 1.825], [12.29, 8.59, 13.159], [3.782, 4.15, 10.26], [0.856, 13.59, 12.814], [3.461, 12.208, 7.497], [11.665, 4.074, 7.723], [4.564, 9.558, 1.879], [10.08, 0.17, 5.799], [12.398, 0.413, 1.176], [2.836, 12.757, 0.272], [10.64, 7.426, 7.838], [3.346, 6.781, 7.685], [12.885, 5.096, 1.395], [8.422, 7.837, 3.095], [6.851, 1.232, 5.349], [6.058, 2.058, 1.561], [2.08, 9.17, 5.484], [4.882, 5.347, 13.289], [5.558, 5.362, 2.744], [13.529, 13.722, 4.208]], "Se": [[0.302, 6.441, 2.89], [13.409, 13.372, 10.898], [12.002, 10.888, 8.832], [4.043, 10.505, 5.952], [8.156, 10.498, 8.683], [7.272, 1.62, 12.293], [0.201, 9.566, 12.17], [6.427, 2.309, 7.451], [12.111, 9.301, 1.387], [2.662, 5.282, 11.928], [5.401, 12.736, 8.944], [4.632, 3.915, 4.433], [9.745, 12.964, 11.68], [9.682, 5.77, 6.275], [8.689, 10.162, 3.603], [1.918, 11.753, 9.243], [6.351, 7.187, 4.089], [1.734, 8.09, 8.932], [13.224, 12.517, 0.131], [6.102, 4.253, 10.331], [11.447, 13.299, 3.062], [8.527, 7.206, 10.128], [5.236, 7.738, 12.269], [4.54, 12.908, 12.384], [10.891, 4.789, 2.826], [11.901, 6.74, 9.998], [10.803, 1.788, 0.056], [8.946, 2.167, 4.889], [7.376, 10.734, 12.823], [7.221, 4.144, 1.557], [3.053, 0.306, 6.59], [4.012, 2.259, 0.195], [12.092, 1.763, 6.543], [9.213, 0.062, 8.409], [1.455, 10.072, 3.336], [3.471, 1.703, 10.378], [13.731, 5.476, 6.843], [2.894, 6.932, 5.358], [10.42, 5.521, 13.191], [9.684, 3.323, 10.032], [5.513, 7.484, 8.144], [10.462, 9.424, 11.91], [5.348, 11.923, 2.133], [13.893, 11.993, 5.834], [3.227, 10.229, 13.8], [3.815, 6.173, 1.365], [13.504, 2.984, 9.352], [1.18, 2.965, 4.74], [7.084, 12.864, 5.296], [8.386, 7.599, 0.727], [2.793, 4.455, 8.101], [1.629, 13.53, 3.141]]}}, "run_times": ["melt and quench on a learned NEP in LAMMPS, and an anneal on PET-MAD-S 1.6, 6 runs (100 atoms): 889 to 1,438 s each on 4 vCPUs (AMD EPYC).", "r²SCAN+rVV10 relaxation in VASP, 6 runs (100 atoms): 812 to 1,642 s each on 16 vCPUs (AMD EPYC).", "r²SCAN response to a field in VASP, 4 runs (100 atoms): 1,868 to 2,967 s each on 16 vCPUs (AMD EPYC).", "r²SCAN+rVV10 force constants in VASP, 4 runs (100 atoms): 605 to 856 s each on 16 vCPUs (AMD EPYC, Intel Xeon).", "r²SCAN+rVV10 elastic constants in VASP, 6 runs (100 atoms): 756 to 1,399 s each on 16 vCPUs (AMD EPYC, Intel Xeon).", "HSE06 levels in VASP, 4 runs (100 atoms): 131 to 271 s each on 16 vCPUs (AMD EPYC, Intel Xeon).", "r²SCAN optical spectrum in VASP, 4 runs (100 atoms): 372 to 784 s each on 16 vCPUs (AMD EPYC, Intel Xeon)."]}